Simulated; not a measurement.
{"formula": "DyCl3", "space_group": "Cmcm", "property": "infrared spectrum", "method": {"name": "r²SCAN+rVV10, from the harmonic vibrations at Γ and the Born charges, with the response to a field in r²SCAN", "program": "our DFT code", "known_error": "In our tests of r²SCAN on 200 measured infrared and Raman lines of 41 crystals, half of the frequencies were within 1.6% and nine in ten within 7%, soft ones worst, but no intensity was compared with a measurement; none of those tests used our PAW files with 4f in the core."}, "notes": ["By symmetry, the optical modes are 4Ag + 3B1g + B2g + 4B3g, seen in Raman spectra alone; 3B1u + 3B2u + 2B3u, seen in infrared spectra alone; and Au, seen in neither.", "Only a few kinds of bond are examined in naming a mode's motion, so it may also stretch others.", "The lines are at their harmonic, transverse frequencies. Stability away from Γ wasn't calculated. Intensities are areas, averaged over directions and for a mole of the formula as it's written. A relative one has the largest as 100, and is null where symmetry forbids the line. Brackets give the direction of the field that is absorbed. Only the main shares of the kinetic energy are given.", "The remaining notes are on the crystal's structure and ground state.", "Dy is calculated as trivalent, with its 4f electrons held in the core, so their moment and levels are left out. Its PAW file is pslibrary's, regenerated with an added f projector that was set by agreement with VASP.", "The gap in r²SCAN+rVV10 is usually too narrow, but the 4f levels that are left out, above all Pr's and Tb's, can really lie inside a wide gap, and make the real one narrower still."], "structure": {"cell": {"a": 3.781, "b": 11.759, "c": 8.444}, "sites": [["Dy", "4c", 0, 0.2427, 0.25], ["Cl", "4c", 0, 0.5848, 0.25], ["Cl", "8f", 0, 0.1477, 0.5664]], "relaxed_in": "r²SCAN+rVV10", "starting_structure": "a measured one from the Crystallography Open Database"}, "values": {"infrared_active_lines": 8, "strongest_line_cm-1": 164, "its_intensity_km_per_mol": 264, "total_intensity_km_per_mol": 642, "highest_polar_longitudinal_frequency_cm-1": 284, "lines": [{"frequency_cm-1": 65, "symmetry": "Ag", "relative_intensity": null, "raman_active": true, "kinetic_energy": "Dy 81%, Cl 19%"}, {"frequency_cm-1": 77, "symmetry": "B1g", "relative_intensity": null, "raman_active": true, "kinetic_energy": "Dy 88%"}, {"frequency_cm-1": 100, "symmetry": "B3g", "relative_intensity": null, "raman_active": true, "kinetic_energy": "Dy 58%, Cl 42%"}, {"frequency_cm-1": 120, "symmetry": "B1u (∥ c)", "relative_intensity": 38, "raman_active": false, "kinetic_energy": "Cl 82%, Dy 18%"}, {"frequency_cm-1": 130, "symmetry": "B3g", "relative_intensity": null, "raman_active": true, "kinetic_energy": "Cl 78%, Dy 22%"}, {"frequency_cm-1": 133, "symmetry": "B1u (∥ c)", "relative_intensity": 20, "raman_active": false, "kinetic_energy": "Cl 83%, Dy 17%"}, {"frequency_cm-1": 141, "symmetry": "Au", "relative_intensity": null, "raman_active": false, "kinetic_energy": "Cl 100%"}, {"frequency_cm-1": 164, "symmetry": "B3u (∥ a)", "relative_intensity": 100, "raman_active": false, "kinetic_energy": "Cl 63%, Dy 37%", "motion": "stretches Dy–Cl"}, {"frequency_cm-1": 185, "symmetry": "B1g", "relative_intensity": null, "raman_active": true, "kinetic_energy": "Cl 100%"}, {"frequency_cm-1": 190, "symmetry": "B2u (∥ b)", "relative_intensity": 13, "raman_active": false, "kinetic_energy": "Cl 77%, Dy 23%"}, {"frequency_cm-1": 194, "symmetry": "B2g", "relative_intensity": null, "raman_active": true, "kinetic_energy": "Cl 100%"}, {"frequency_cm-1": 197, "symmetry": "B3g", "relative_intensity": null, "raman_active": true, "kinetic_energy": "Cl 99%"}, {"frequency_cm-1": 206, "symmetry": "B3u (∥ a)", "relative_intensity": 14, "raman_active": false, "kinetic_energy": "Cl 97%"}, {"frequency_cm-1": 213, "symmetry": "B1g", "relative_intensity": null, "raman_active": true, "kinetic_energy": "Cl 88%", "motion": "stretches Dy–Cl"}, {"frequency_cm-1": 214, "symmetry": "Ag", "relative_intensity": null, "raman_active": true, "kinetic_energy": "Cl 87%"}, {"frequency_cm-1": 224, "symmetry": "B1u (∥ c)", "relative_intensity": 31, "raman_active": false, "kinetic_energy": "Cl 95%", "motion": "stretches Dy–Cl"}, {"frequency_cm-1": 237, "symmetry": "B3g", "relative_intensity": null, "raman_active": true, "kinetic_energy": "Cl 81%, Dy 19%", "motion": "stretches Dy–Cl"}, {"frequency_cm-1": 249, "symmetry": "B2u (∥ b)", "relative_intensity": 27, "raman_active": false, "kinetic_energy": "Cl 83%, Dy 17%", "motion": "stretches Dy–Cl"}, {"frequency_cm-1": 261, "symmetry": "Ag", "relative_intensity": null, "raman_active": true, "kinetic_energy": "Cl 95%"}, {"frequency_cm-1": 265, "symmetry": "Ag", "relative_intensity": null, "raman_active": true, "kinetic_energy": "Cl 99%", "motion": "stretches Dy–Cl"}, {"frequency_cm-1": 283, "symmetry": "B2u (∥ b)", "relative_intensity": 0, "raman_active": false, "kinetic_energy": "Cl 100%", "motion": "stretches Dy–Cl"}]}, "ground_state": {"method": "r²SCAN+rVV10", "program": "our DFT code", "energy_above_hull_meV_per_atom": 0, "magnetic_order_without_4f_moments": "none"}, "notes_on_the_results": {"notes": ["The Born charges, as means over directions and each element's atoms, are 3.60 for Dy and −1.20 for Cl. A line's dipole needn't follow from the mean Born charges, since their principal values run from 2.57 to 4.43 for Dy and from −1.73 to −0.62 for Cl."]}, "run_times": {"this_property": ["Our DFT code, r²SCAN+rVV10 finite-difference Γ-point phonons with their ground state (8 atoms, 48 k-points): 97 s on 16 vCPUs (AMD EPYC).", "Our DFT code, r²SCAN DFPT permittivity and Born charges with their ground state (8 atoms, 48 k-points, 48-point k-mesh for the field's response in a reduced basis, 240-point k-mesh for the sum of the electric susceptibility): 3.4 min on 4 vCPUs (Intel Xeon Platinum 8259CL).", "Together these used 40 vCPU-minutes."]}}